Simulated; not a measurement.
{"formula": "SrGa2Sn2", "space_group": "I4/mmm", "property": "band gap", "method": {"name": "HSE06, without phonons or spin–orbit coupling", "program": "dft", "known_error": "In our tests HSE06 closed several narrow gaps, of up to 0.3 eV, and an optical one of 0.75 eV. A zero can also be false where the real crystal has a lower symmetry."}, "notes": ["The remaining notes are on the crystal's structure and ground state.", "r²SCAN puts grey tin, the reference for Sn, about 0.1 eV per atom too far below white tin, the metal (against the real difference in Mehl et al., arXiv:2010.07168). So a metal's formation energy can be about 0.1 eV too high for each Sn atom, as our fit to measured intermetallics also finds, with a wide scatter. That changes its energy above the hull only where elemental Sn is a competing phase."], "values": {"band_gap_eV": 0.0, "band_gap_with_spin_orbit_eV": null}, "structure": {"cell": {"a": 5.026, "c": 10.267}, "sites": [["Sr", "2a", 0, 0, 0], ["Ga", "4e", 0, 0, 0.3787], ["Sn", "4d", 0, 0.5, 0.25]], "relaxed_in": "r²SCAN", "starting_structure": "a calculated one from the Alexandria database"}, "ground_state": {"method": "r²SCAN", "program": "dft", "energy_above_hull_meV_per_atom": 83, "band_gap_eV": 0.0, "band_gap_with_spin_orbit_eV": 0.0, "magnetic_order": "none"}, "notes_on_the_results": {"notes": ["HSE06 with spin–orbit coupling wasn't run, since so plain a metal would have no gap with it either."]}, "run_times": {"this_property": ["HSE06 single point with band energies (5 atoms, 147 k-points, bands at 9 k-points): 10 s on 16 vCPUs (AMD EPYC)."]}}